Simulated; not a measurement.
{"formula": "La5N4F", "space_group": "Immm", "property": "surface energy and work function", "of": {"face": "(0 1 3)", "termination": "half a plane of F, with La at 0.40 Å beneath it as cut"}, "method": {"name": "r²SCAN on a slab", "program": "dft", "known_error": "In our r²SCAN tests, work functions were 0.2 eV too low on average and up to 0.7 (37 faces of 16 crystals), and five elements' mean surface energies within 21% of measurement; compounds' are untested."}, "notes": ["The surface stress is rough: in our test on one face of a metal, it went from 0.8 to 1.9 N/m with the mesh and the thickness.", "The cut leaves half of one plane on each side, and a face that ends in a whole plane can have very different values.", "The cut breaks 17.5 La–N (2.64 to 2.69 Å) and 6.6 La–F (2.64 to 2.77 Å) bonds per nm², for the two new faces together.", "The slab is bare and stoichiometric. A learned potential (PET-OMat) chose its cut and starting positions, from which r²SCAN relaxed it, with its middle held. A reconstruction may have been missed, and no other thickness was tried."], "caution": "Some of these results are doubtful; see the notes after them.", "structure": {"cell": {"a": 3.715, "b": 5.285, "c": 18.766}, "sites": [["La", "2a", 0, 0, 0], ["La", "4i", 0, 0, 0.1996], ["La", "4i", 0, 0, 0.3907], ["N", "4j", 0.5, 0, 0.0961], ["N", "4j", 0.5, 0, 0.3052], ["F", "2d", 0.5, 0, 0.5]], "relaxed_in": "r²SCAN", "starting_structure": "a calculated one from the Alexandria database", "slab": {"atoms": 60, "thickness_A": 12.1, "surface_cell": {"a": 3.72, "b": 24.57, "gamma": 90.0}}}, "values": {"surface_energy_J_per_m2": 1.07, "work_function_eV": 2.87, "tensile_surface_stress_averaged_over_directions_N_per_m": -0.6, "outer_atoms_move_out_from_slab_middle_A": {"F": -0.28}}, "ground_state": {"method": "r²SCAN", "program": "dft", "energy_above_hull_meV_per_atom": 30, "magnetic_order": "none"}, "notes_on_the_results": {"notes": ["Those differ slightly, which adds to the error of any difference between the runs, and can by itself fail a check.", "Another cut of this face gives 1.07 J/m², as the mean of its two sides.", "Another cut of this face gives 0.99 J/m², as the mean of its two sides."]}, "run_times": {"this_property": ["The learned potential PET-OMat, first guess at the structure, which DFT may not use (10 atoms): 19 s on 4 vCPUs (AMD EPYC).", "The learned potential PET-OMat, screening and relaxations of candidate slabs, 3 runs (at most 112 atoms): from 53 s (1 face) to 4.4 min (14 faces) on 16 vCPUs (Intel Xeon), summing to 6.2 min.", "r²SCAN relaxation in a fixed cell, 6 runs (cell with vacuum): from 67 s (40 atoms, 35 k-points, 7 steps) to 5.8 min (60 atoms, 20 k-points, 7 steps) on 16 vCPUs, summing to 23 min.", "r²SCAN single point, 11 runs: from 51 s (20 atoms, 765 k-points) to 6.4 min (60 atoms, 40 k-points, cell with vacuum) on 16 vCPUs, summing to 28 min.", "r²SCAN single point (40 atoms, 88 k-points, cell with vacuum): 74 s on 16 vCPUs (AMD EPYC).", "Together these used 16 vCPU-hours.", "These runs were for 6 cuts of its faces together."]}}